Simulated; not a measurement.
{"formula": "YIrSn", "space_group": "Pnma", "property": "Mössbauer parameters", "of": {"nucleus": "119Sn"}, "method": {"name": "r²SCAN", "program": "dft", "known_error": "In our tests its isomer shifts missed 27 measured ones by 0.12 mm/s on average, and its splittings were typically a quarter off, and too large for tin(II)."}, "notes": ["The parameters are for atoms at rest. Velocities are for the γ ray of 23.87 keV. The splitting has the sign of eQVzz, for the excited level's tabulated quadrupole moment Q of −132 mb (Stone, IAEA, INDC(NDS)-0833, 2021).", "The isomer shift is against CaSnO₃ or SnO₂, from the density at the nucleus by a straight line that is fitted to the measured shifts of 27 sites. How well it ranks similar crystals hasn't been tested.", "Spin–orbit coupling is left out, which can move the gradients at and beside Ir and Sn. In our tests it moved some heavy elements' by next to nothing, and Bi's in Bi₂Se₃ by over half."], "values": {"sites": {"Sn": {"isomer_shift_mm_per_s": 1.55, "quadrupole_splitting_mm_per_s": -1.07, "Vzz_1e21_V_per_m2": 12.7, "asymmetry": 0.33, "Vzz_axis": "towards a neighbouring Ir"}}}, "structure": {"cell": {"a": 6.998, "b": 4.549, "c": 7.995}, "sites": [["Y", "4c", 0.0204, 0.25, 0.1888], ["Ir", "4c", 0.2705, 0.25, 0.8973], ["Sn", "4c", 0.1654, 0.25, 0.5739]], "relaxed_in": "r²SCAN", "starting_structure": "a calculated one from the Materials Project"}, "ground_state": {"method": "r²SCAN", "program": "dft", "energy_above_hull_meV_per_atom": 0, "magnetic_order": "none"}, "notes_on_the_results": {"notes": ["By Löwdin's projections, Sn's valence shell holds 1.33 s and 2.93 p electrons, of which the p orbital along the axis of Vzz holds 0.90 electrons, and the two across it 1.01 each on average. These counts move charge from anions to cations, so they compare only between sites with like neighbours, and to about 0.03 electron. In our tests an imbalance of under 0.2 electron followed the gradient poorly. In a few test crystals an s electron was worth about +3.6 mm/s of shift, and a p electron −0.4."]}, "run_times": {"this_property": ["r²SCAN single point with electric field gradients, 2 runs (12 atoms): 7 s (360 k-points) and 12 s (756 k-points) on 16 vCPUs (AMD EPYC).", "r²SCAN single point (12 atoms, 360 k-points): 15 s on 16 vCPUs (AMD EPYC).", "Together these used 9.1 vCPU-minutes."]}}